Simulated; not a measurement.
{"formula": "BaDy2CuO5", "space_group": "Pnma", "property": "relaxed structure and ground state", "method": {"name": "r²SCAN+D3", "program": "our DFT code", "in_general": "The crystal is relaxed with density functional theory in our DFT code, a plane-wave PAW code, using r²SCAN+D3, with spin. That is r²SCAN, a meta-GGA functional, with the D3(BJ) correction for dispersion forces. DFT starts from a learned potential's guess (PET-MAD or PET-OMat) where that lies near the starting structure, and from the starting structure too where the guess goes far. A few collinear magnetic orders are tried wherever a moment survives, and the relaxation keeps the starting symmetry unless such an order lowers it. All this is at 0 K, for perfectly ordered crystals, without zero-point energy, spin–orbit coupling or a Hubbard U. D3 adds an attraction between pairs of atoms, whose strength goes by their elements and their numbers of neighbours. It is used with Becke–Johnson damping and without its three-body term. D4 has one, but its pair terms differ too, since they depend on charges and have other fitted numbers. In the binding between layers, chains or molecules, that difference outweighed the triples in about half of 38 crystals that we compared. For some elements the pairs' strength can change abruptly with the number of neighbours, which put steps of up to 75 meV per atom in the energies of their measured crystals as we scaled the cells. Such steps turned up with Cr, Mn, Fe, Co, Ni, Ge, Mo, Tc, Ru, Pd, In, Sn, W, Re, Tl and Pb, though seldom with some of them.", "caveats": ["Holding 4f in the core leaves false steps in formation energy. Beyond La's own error against measurement, our sesquioxides in plain r²SCAN are bound too weakly by 0.4 eV for each Pr, 0.25 for Nd and 0.1 for Sm, and too strongly by up to 0.1 for Tb to Er and 0.2 for Tm.", "The steps are smaller in alloys. The energy above competing phases mostly cancels these steps. A frozen 4f shell overstates the lanthanides' contraction. In our r²SCAN tests against measured cells, insulators' volumes were typically 2% too large with Pr or Nd and 1 to 2% too small with Dy to Tm, against 0.5% too large with Y, La or Lu.", "Our PAW files hold the 4f electrons of Dy in the core, as those of a trivalent ion, so its 4f moments and levels are left out unless a method treats that shell by name."]}, "notes": ["Dy is calculated as trivalent, with its 4f electrons held in the core, so their moment and levels are left out. Its PAW file is pslibrary's, regenerated by Quantum ESPRESSO 7.5's atomic code with an added f projector that was set by agreement with VASP.", "Holding 4f in the core leaves false steps in formation energy. Beyond La's own error against measurement, our sesquioxides in plain r²SCAN are bound too weakly by 0.4 eV for each Pr, 0.25 for Nd and 0.1 for Sm, and too strongly by up to 0.1 for Tb to Er and 0.2 for Tm. Gd's and Lu's, with 4f in the valence, are 0.15 and 0.2 too weak on that scale. The steps are smaller in alloys. The energy above competing phases mostly cancels these steps. A frozen 4f shell overstates the lanthanides' contraction. In our r²SCAN tests against measured cells, insulators' volumes were typically 2% too large with Pr or Nd and 1 to 2% too small with Dy to Tm, against 0.5% too large with Y, La or Lu."], "structure": {"cell": {"a": 12.108, "b": 5.637, "c": 7.102}, "sites": [["Ba", "4c", 0.0949, 0.25, 0.0693], ["Dy", "4c", 0.2117, 0.25, 0.6155], ["Dy", "4c", 0.4256, 0.25, 0.8972], ["Cu", "4c", 0.3394, 0.25, 0.2846], ["O", "4c", 0.3997, 0.25, 0.5807], ["O", "8d", 0.0671, 0.5071, 0.6658], ["O", "8d", 0.2274, 0.0047, 0.3554]], "relaxed_in": "r²SCAN+D3", "starting_structure": "a measured one from the Crystallography Open Database", "before_relaxation": {"space_group": "Pnma", "cell": {"a": 12.248, "b": 5.66, "c": 7.173}, "sites": [["Ba", "4c", 0.0955, 0.25, 0.0704], ["Dy", "4c", 0.2111, 0.25, 0.6158], ["Dy", "4c", 0.4259, 0.25, 0.8961], ["Cu", "4c", 0.3406, 0.25, 0.285], ["O", "4c", 0.4005, 0.25, 0.5683], ["O", "8d", 0.0643, 0.5044, 0.6628], ["O", "8d", 0.2338, 0.0038, 0.3352]]}}, "values": {"volume_Å3_per_atom": 13.47, "density_g_per_cm3": 8.3, "formation_energy_eV_per_atom": -3.062, "band_gap_eV": 1.59, "least_direct_gap_eV": 1.59, "magnetic_order_without_4f_moments": "antiferromagnetic", "net_spin_moment_without_4f_moments_μB_per_formula_unit": 0.0, "largest_atomic_spin_moment_without_4f_moments_μB": 0.63}, "measured": ["Measured at an unlisted temperature: a = 12.248 Å, b = 5.660 Å and c = 7.173 Å (Kan et al., Journal of the European Ceramic Society 21, 2593, 2001; COD 1526528). The relaxed volume is 2.5% smaller. In the measured cell, the relaxed fractional coordinates put every atom within 0.17 Å of its measured place."], "notes_on_the_results": {"notes": ["Relaxed BaDy₂CuO₅: space group Pnma, 36 atoms in the primitive cell, 13.47 Å³ per atom, 8.30 g/cm³", "Neighbours: Ba has 11 O at 2.59 to 3.23 Å. Dy1 has 7 O at 2.29 to 2.35 Å. Dy2 has 7 O at 2.27 to 2.36 Å and 1 Cu at 2.94 Å. Cu has 5 O (2 at 1.97, 2 at 2.00 and 1 at 2.23 Å) and 2 Dy at 2.81 and 2.94 Å [CuO₅ square pyramid]. O1 has 1 Cu at 2.23 Å, 2 Dy at 2.27 and 2.29 Å and 3 Ba (1 at 2.59 and 2 at 2.82 Å). O2 and O3 have 1 Cu at 1.97 to 2.00 Å, 3 Dy at 2.29 to 2.36 Å and 2 Ba at 2.93 to 3.23 Å. The shortest Ba–Cu distance is 3.26 Å, Dy–Dy 3.27 Å, Ba–Dy 3.52 Å and Ba–Ba 3.77 Å.", "DFT ends in this structure both from the starting structure and from a learned potential's guess.", "Formation energy: −3.062 eV per atom, from bcc Ba (space group Im-3m), hcp Dy (space group P6_3/mmc, with weak ferromagnetic 5d moments in r²SCAN+D3), fcc Cu (space group Fm-3m) and O₂ molecules.", "Magnetism: antiferromagnetic, with no net moment. Spins are opposed in half of the Cu–Cu pairs at 5.02 Å and in all at 5.64 Å. The spins form alternating (011) layers, 4.4 Å apart. The moments within atomic spheres, whose radii are about 0.4 of each atom's shortest bond and so grow with it, are Cu ±0.63, O2 ±0.08, O3 ±0.09 μB. Dy's 4f moment is left out, since its 4f electrons are held in the core.", "This is the lowest state found from 14 collinear starts. On the structure relaxed from parallel spins, rougher runs with fewer k-points give the states these energies in meV per Cu, by the share of Cu–Cu pairs that are opposed: this order (half at 5.02 Å, half at 5.70 Å, none at 6.07 Å and all at 7.10 Å), −10.4; half at 5.02 Å, half at 5.70 Å, none at 6.07 Å and none at 7.10 Å, −10.4; none at 5.02 Å, all at 5.70 Å, all at 6.07 Å and none at 7.10 Å, −9.2; all at 5.02 Å, none at 5.70 Å, all at 6.07 Å and none at 7.10 Å, −7.6; parallel, 0. With the full k-points, and relaxed only where that promised a gain, this state lies 10.5 meV per Cu below parallel spins. This order promised next to none, so its structure is the one to which the parallel start relaxed. The list leaves out further states, from −6.3 up.", "Band gap (r²SCAN+D3): 1.59 eV, direct. That is in the zone of the magnetic cell, which is twice as large as the crystal's primitive cell and folds its bands."]}, "run_times": {"this_calculation": ["The learned potential PET-OMat, first guess at the structure, which DFT may not use (36 atoms): 8 s on 4 vCPUs (Intel Xeon).", "Our DFT code, r²SCAN+D3 single point, 17 runs (spin-polarised): from 11 s (36 atoms, 24 k-points) to 2.2 min (72 atoms, 48 k-points) on 16 vCPUs, summing to 12 min.", "Our DFT code, r²SCAN+D3 single point, 6 runs (36 atoms, light settings): from 14 s (18 k-points) to 39 s (18 k-points, spin-polarised) on 4 vCPUs (AMD EPYC), summing to 2.7 min.", "Our DFT code, r²SCAN+D3 relaxation, 2 runs (36 atoms, spin-polarised): 30 s (24 k-points, 5 steps) and 88 s (40 k-points, 6 steps) on 16 vCPUs.", "Our DFT code, r²SCAN+D3 single point with band energies, 3 runs (72 atoms, 48 k-points, spin-polarised): from 1.9 min (bands at 32 k-points) to 7.5 min (bands at 55 k-points) on 16 vCPUs, summing to 13 min.", "s-dftd3, D3 dispersion energies at several volumes (36 atoms): 1 s on 4 vCPUs (Intel Xeon).", "Together these used 7.4 vCPU-hours."]}}